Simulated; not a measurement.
{"formula": "C20H14ClFeNO2", "space_group": "P-1", "property": "orbital make-up of the electronic states", "method": {"name": "r²SCAN+rVV10, with Löwdin's projections of the states", "program": "our DFT code", "known_error": "In our tests on 61 crystals, our DFT code and VASP agreed within 0.05 eV on a centre and 1 point on a share nine times in ten, but another choice of orbitals often changes a share by 10 to 60% of itself, and typically moves a centre by 0.1 eV, or by 0.3 for an early metal's d and 0.7 for a metal's p."}, "notes": ["Our DFT code projects the states on free atoms' orbitals, made orthogonal by Löwdin's method, and our own script averages over energy, so counts and shares are approximate.", "A shell's centre is the mean energy of the middle 80% of its filled states, over all its element's atoms, and its marks are the means around their 10% and 90% points. Its count includes its share of the bonds, so a formally empty shell has one too.", "Energies are from the valence-band top, and states are counted down to −12 eV. A shell may have gaps between its marks, so its centre is a mean and needn't be a level. Weight in a distant band can pull a mark far out, and the centre too.", "The shares of the highest filled and the lowest empty state are means over any states that are degenerate with them. Those within 0.3 eV can differ, since a flatter band nearby can outweigh that state.", "The rest of the states lies in shells that aren't named, such as most elements' outer s, or in no orbital, as between the atoms. Most metals' empty p shells aren't projected on, so their neighbours' counts and shares take in part of that weight."], "caution": "Some of these results are doubtful; see the notes after them.", "structure": {"cell": {"a": 6.036, "b": 10.41, "c": 12.904, "alpha": 73.72, "beta": 83.47, "gamma": 82.16}, "sites": [["N", "2i", 0.1884, 0.0222, 0.2494], ["H", "2i", 0.0577, 0.6096, 0.7398], ["H", "2i", 0.111, 0.6559, 0.1012], ["H", "2i", 0.1199, 0.3471, 0.0644], ["H", "2i", 0.1614, 0.2177, 0.7684], ["H", "2i", 0.2141, 0.9715, 0.6449], ["H", "2i", 0.1639, 0.9336, 0.0219], ["H", "2i", 0.2433, 0.6409, 0.9103], ["H", "2i", 0.2462, 0.5707, 0.2671], ["H", "2i", 0.3414, 0.8464, 0.507], ["H", "2i", 0.3042, 0.2969, 0.4553], ["H", "2i", 0.3315, 0.4737, 0.0918], ["H", "2i", 0.3736, 0.4793, 0.6289], ["H", "2i", 0.4308, 0.1746, 0.3153], ["H", "2i", 0.4664, 0.7821, 0.9602], ["Fe", "2i", 0.3415, 0.3941, 0.855], ["C", "2i", 0.0254, 0.7678, 0.5197], ["C", "2i", 0.0599, 0.301, 0.9115], ["C", "2i", 0.1025, 0.9111, 0.6241], ["C", "2i", 0.068, 0.0257, 0.1607], ["C", "2i", 0.1157, 0.094, 0.3273], ["C", "2i", 0.1742, 0.8411, 0.5473], ["C", "2i", 0.1826, 0.3027, 0.9991], ["C", "2i", 0.2014, 0.2334, 0.8429], ["C", "2i", 0.1924, 0.238, 0.4328], ["C", "2i", 0.2293, 0.5773, 0.7595], ["C", "2i", 0.2089, 0.9439, 0.0977], ["C", "2i", 0.2628, 0.1691, 0.3549], ["C", "2i", 0.3266, 0.5927, 0.8503], ["C", "2i", 0.4011, 0.2356, 0.986], ["C", "2i", 0.3966, 0.5088, 0.7006], ["C", "2i", 0.4127, 0.1891, 0.8901], ["C", "2i", 0.3904, 0.9389, 0.2471], ["C", "2i", 0.4027, 0.5177, 0.2446], ["C", "2i", 0.3988, 0.8907, 0.147], ["C", "2i", 0.4463, 0.4665, 0.152], ["O", "2i", 0.1156, 0.9121, 0.8566], ["O", "2i", 0.4734, 0.0877, 0.686], ["Cl", "2i", 0.1156, 0.6796, 0.4234]], "relaxed_in": "r²SCAN+rVV10", "starting_structure": "a measured one from the Crystallography Open Database"}, "values": {"filled_shells": {"N 2p": {"electrons_per_atom": 3.2, "centre_eV": -6.23, "lower_mark_eV": -11.2, "upper_mark_eV": -1.5}, "H 1s": {"electrons_per_atom": 0.7, "centre_eV": -6.84, "lower_mark_eV": -9.9, "upper_mark_eV": -4.5}, "Fe 3d": {"electrons_per_atom": 6.7, "centre_eV": -0.58, "lower_mark_eV": -3.6, "upper_mark_eV": 0.0}, "C 2p": {"electrons_per_atom": 2.7, "centre_eV": -5.47, "lower_mark_eV": -9.6, "upper_mark_eV": -1.8}, "O 2p": {"electrons_per_atom": 4.6, "centre_eV": -4.42, "lower_mark_eV": -7.5, "upper_mark_eV": -1.7}, "Cl 3p": {"electrons_per_atom": 5.1, "centre_eV": -3.98, "lower_mark_eV": -7.4, "upper_mark_eV": -2.3}}, "shares_within_0.3_eV_of_the_valence_band_top_percent": {"Fe 3d": 79, "C 2p": 19, "the rest": 1}, "shares_within_0.3_eV_of_the_conduction_band_bottom_percent": {"C 2p": 63, "O 2p": 26, "Fe 3d": 8, "the rest": 2}, "shares_of_the_highest_filled_state_percent": {"Fe 3d": 79, "C 2p": 19, "O 2p": 1, "the rest": 1}, "shares_of_the_lowest_empty_state_percent": {"C 2p": 61, "O 2p": 26, "Fe 3d": 10, "the rest": 2}}, "ground_state": {"method": "r²SCAN+rVV10", "program": "our DFT code", "energy_above_hull_meV_per_atom": 272, "magnetic_order": "none"}, "notes_on_the_results": {"notes": ["What a shell has below the lowest energy that is counted, as in the 2s bands of N, O and F, is left out, so its count can be short. That limit may run through a band here, so the marks and centres of N 2p may depend on it.", "The remaining notes are on the crystal's structure and ground state.", "In our tests on crystals of molecules, so narrow a gap in r²SCAN+rVV10 was typically 40 to 50% narrower than HSE06's."]}, "run_times": {"this_property": ["Our DFT code, r²SCAN+rVV10 single point with density of states (78 atoms, 45 k-points, 300-point k-mesh for the density of states): 8.1 min on 16 vCPUs (Intel Xeon)."]}}